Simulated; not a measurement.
{"formula": "Rb2ZnPH", "space_group": "P2_1/m", "property": "effective masses", "method": {"name": "r²SCAN+rVV10 without spin–orbit coupling or phonons, as the bare bands' conductivity masses, averaged over each edge's carriers at 300 K", "program": "The DFT code and BoltzTraP2 26.3.1", "known_error": "In our tests against HSE06 with spin–orbit coupling, r²SCAN's mean masses were 8% off for the electrons of 12 semiconductors and 13% off for the holes of nine, which were mostly too light."}, "notes": ["A carrier's mass is the harmonic mean over directions.", "The distance to the next band is the least at one k-point, among the states within 0.1 eV of the edge.", "Coordinates of k are in the reciprocal axes of the conventional cell.", "The remaining notes are on the crystal's structure and ground state.", "The gap in r²SCAN+rVV10 is typically 20 to 30% too narrow, by our tests."], "caution": "Some of these results are doubtful; see the notes after them.", "values": {"electron_mass_mₑ": 0.54, "electron_masses_by_direction_mₑ": {"along b": 0.47, "at 8° from the normal to the bc plane": 0.51, "at 8° from c": 0.67}, "electron_density_of_states_mass_mₑ": 0.81, "effective_density_of_conduction_states_at_300_K_per_cm3": 1.8e+19, "conduction_bottom_at": "near k = (0.3, 0, −0.25)", "distance_to_the_next_conduction_band_eV": 0.41, "hole_mass_mₑ": 2.0, "hole_masses_by_direction_mₑ": {"along b": 0.75, "along c": 7.9, "normal to the bc plane": 23}, "hole_density_of_states_mass_mₑ": 7.2, "effective_density_of_valence_states_at_300_K_per_cm3": 4.8e+20, "valence_top_at": "near k = (0.49, 0.43, 0)", "distance_to_the_next_valence_band_eV": 0.0}, "structure": {"cell": {"a": 7.071, "b": 4.059, "c": 9.776, "beta": 109.84}, "sites": [["Rb", "2e", 0.1852, 0.25, 0.4056], ["Rb", "2e", 0.2202, 0.25, 0.9509], ["Zn", "2e", 0.5332, 0.25, 0.7524], ["P", "2e", 0.6345, 0.25, 0.2851], ["H", "2e", 0.789, 0.25, 0.8216]], "relaxed_in": "r²SCAN+rVV10", "starting_structure": "a calculated one from the Alexandria database"}, "ground_state": {"method": "r²SCAN+rVV10", "program": "dft", "energy_above_hull_meV_per_atom": 30, "magnetic_order": "none"}, "notes_on_the_results": {"notes": ["A check of the slopes at some points suggests that the interpolation makes the holes about 7% too light."]}, "run_times": {"this_property": ["r²SCAN+rVV10 single point with band energies, 6 runs (10 atoms, 36 k-points): from 5 s (bands at 63 k-points) to 36 s (bands at 320 k-points) on 16 vCPUs, summing to 88 s.", "r²SCAN+rVV10 single point with band energies (10 atoms, 36 k-points, bands at 2 k-points): 6 s on 4 vCPUs (Intel Xeon).", "BoltzTraP2, band interpolation and Boltzmann transport (10 atoms, 7 bands, 612 irreducible k-points): 29 s on 4 vCPUs (AMD EPYC).", "Together these used 26 vCPU-minutes."]}}